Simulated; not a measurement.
{"formula": "PdPt2Sn4", "space_group": "C2/m", "property": "Mössbauer parameters", "of": {"nucleus": "119Sn"}, "method": {"name": "r²SCAN", "program": "dft", "known_error": "In our tests its isomer shifts missed 27 measured ones by 0.12 mm/s on average, and its splittings were typically a quarter off, and too large for tin(II)."}, "notes": ["The parameters are for atoms at rest. Velocities are for the γ ray of 23.87 keV. The splitting has the sign of eQVzz, for the excited level's tabulated quadrupole moment Q of −132 mb (Stone, IAEA, INDC(NDS)-0833, 2021). A site's number counts its element's sites in the structure's order.", "The isomer shift is against CaSnO₃ or SnO₂, from the density at the nucleus by a straight line that is fitted to the measured shifts of 27 sites. How well it ranks similar crystals hasn't been tested.", "Spin–orbit coupling is left out, which can move the gradients at and beside Pt and Sn. In our tests it moved some heavy elements' by next to nothing, and Bi's in Bi₂Se₃ by over half.", "Where the asymmetry is near 1, the signs and Vzz's axis say little."], "caution": "The crystal's structure or ground state is in some doubt; see the notes after the results.", "values": {"sites": {"Sn1": {"isomer_shift_mm_per_s": 2.03, "quadrupole_splitting_mm_per_s": -0.89, "Vzz_1e21_V_per_m2": 9.59, "asymmetry": 0.89, "Vzz_axis": "along b"}, "Sn2": {"isomer_shift_mm_per_s": 2.06, "quadrupole_splitting_mm_per_s": -0.85, "Vzz_1e21_V_per_m2": 10.1, "asymmetry": 0.31, "Vzz_axis": "at 83° to its shortest bond (to Pt)"}}, "mean_isomer_shift_mm_per_s": 2.05}, "structure": {"cell": {"a": 13.077, "b": 3.927, "c": 6.665, "beta": 118.17}, "sites": [["Pd", "2a", 0, 0, 0], ["Pt", "4i", 0.2514, 0, 0.2817], ["Sn", "4i", 0.1033, 0, 0.4652], ["Sn", "4i", 0.3643, 0, 0.033]], "relaxed_in": "r²SCAN", "starting_structure": "a calculated one from the Alexandria database"}, "ground_state": {"method": "r²SCAN", "program": "dft", "energy_above_hull_meV_per_atom": 41, "magnetic_order": "none"}, "notes_on_the_results": {"notes": ["By Löwdin's projections, Sn1's valence shell holds 1.52 s and 2.57 p electrons, of which the p orbital along the axis of Vzz holds 0.78 electrons, and the two across it 0.89 each on average; Sn2's valence shell holds 1.53 s and 2.45 p electrons, of which the p orbital along the axis of Vzz holds 0.75 electrons, and the two across it 0.85 each on average. These counts move charge from anions to cations, so they compare only between sites with like neighbours, and to about 0.03 electron. In our tests an imbalance of under 0.2 electron followed the gradient poorly. In a few test crystals an s electron was worth about +3.6 mm/s of shift, and a p electron −0.4.", "The remaining notes are on the crystal's structure and ground state.", "The crystal's relaxation began in space group P-1 with 7 atoms in the primitive cell, and ended within 0.03 Å of the higher symmetry of space group C2/m.", "Another structure of this formula, one from Alexandria in space group R-3m, lies 34 meV per atom below the crystal."]}, "run_times": {"this_property": ["r²SCAN single point with electric field gradients, 2 runs (7 atoms): 28 s (1,260 k-points) and 69 s (2,856 k-points) on 16 vCPUs (Intel Xeon).", "r²SCAN single point (7 atoms, 616 k-points): 30 s on 16 vCPUs (Intel Xeon).", "Together these used 34 vCPU-minutes."]}}